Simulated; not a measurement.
{"property": "capture of carriers at a defect's level", "host": "wurtzite AlN", "formula": "AlN", "space_group": "P6_3mc", "defect": "Cr on a site of Al", "symbol": "Cr_Al", "level": "(-1/-2)", "series": ["Capture at the levels of Cr_Al in wurtzite AlN", "Capture at the (-1/-2) level of Cr_Al in wurtzite AlN, alone and with a neighbouring defect", "Capture at the (-1/-2) level of defects on a site of Al in wurtzite AlN", "Capture at the (-1/-2) level of Cr on a cation's site, in several hosts"], "method": "Every value is calculated by DFT, and not measured, in our plane-wave PAW DFT code. Each is under its method's name: the screened hybrid HSE06; DD-r²SCAN, which is r²SCAN with a share of 1/ε∞ = 0.236 of unscreened exact exchange; the middle-range hybrid HISS; or plain r²SCAN, whose gap is too narrow. The cell has 160 sites, on r²SCAN's lattice, with one mean-value k-point and smooth cutoffs centred on 480 eV (HSE06 and HISS) and 510 eV (DD-r²SCAN and r²SCAN). Each charge's start came from a search of many sites, shapes and spins in r²SCAN and HSE06. HSE06 relaxed those starts. To find two states that a downhill path joins, one charge's structure is then given the other charge and relaxed. Each method relaxed both states at those spins, and followed each along the line through the minima, with closed shells kept unpolarised. Lower electronic states were searched for at both minima's structures, and not at the other points. The points take a looser SCF tolerance than the default, which moved a test's energy by under 0.2 meV. Where the carrier leaves its orbital on the defect, the difference of the two curves is extended as a straight line. Levels have Kumagai and Oba's correction (Phys. Rev. B 89, 195205), and count from that method's own band edges. The ions beyond the cell are added, as a second vibration that a point charge displaces, to the relaxation energies, Huang–Rhys factors, light, barriers and cross-sections. Cross-sections follow Alkauskas, Yan and Van de Walle (Phys. Rev. B 90, 075202), on each method's anharmonic curves. All take HSE06's electron–phonon coupling with the bands within 26 meV of the edge, uncorrected for the cell's charge, and a point charge's Sommerfeld factor at HSE06's harmonic mean mass. That analysis is by our own code. There is no spin–orbit coupling, dispersion term, vibrational entropy or narrowing of the gap by vibrations.", "lab_check": {"result": "This kind missed most of the marks that were set before it was compared with measurements. Only its levels passed. The figures are HSE06's, mostly for Si, Ge and GaN, and no gate oxide or silicon nitride was checked.", "levels": "Passed in HSE06 and DD-r²SCAN, and missed in the other two. 55 of 57 were found, and missed by 0.13 eV on average (10% of the gap), and by up to 0.67. DD-r²SCAN's missed by 0.13, HISS's by 0.18 and r²SCAN's by 0.28. Differences within a host missed by 0.14 eV, which is 90% of their mean size, though those over 0.2 eV had the right sign in 93% of pairs. The only three in oxides (Ga₂O₃ and ZnO) were all about 0.4 eV too shallow (34 to 71% of their depth). HSE06's gaps of GaN and AlN are 8% too narrow, and the other hybrids' 5 to 16% too wide. Oxides' gaps may be further off.", "relaxation_energies": "Missed. 20 were too large by 0.17 eV on average (53% of the measured mean), as an offset and not a factor, and the other hybrids' were larger still. In GaN about 0.07 eV of that comes from how the measured ones are defined. Changes within a host were good to 28%, and those over 0.1 eV had the right sign in 96% of pairs. Ten phonon energies were 37% too low, largely as they leave out the ions beyond the cell.", "light": "Missed. All 16 energies were too low, by 0.45 eV on average (17%; DD-r²SCAN's missed by 12% and HISS's by 11%) and by up to 1.3 in ZnO, though changes over 0.2 eV within a host all had the right sign. Ten widths in GaN were within 11% on average, but their order was unreliable.", "cross_sections": "Missed badly. 30 of 44 got a value. The 16 that release under three times their relaxation energy were off by a median factor of 10, and by up to 10⁵. The other 14 were off by a median factor of about 6,000, and by up to 10¹⁰ or more, nearly all too low, as were all 7 at attractive centres.", "barriers": "Missed. The cross-sections' own had a value for only 11, which missed by 0.02 eV on average, or as much as their size. Of the 16 classical barriers on the curves, 8 were under 0.1 eV, and the rest were 0.12 to 2.3 eV. So a high barrier or a small cross-section here doesn't show that the real capture is slow."}, "known_error": "A random sample, of 69 levels of 25 defects, was repeated in HSE06 in a cell about twice as large, at one k-point. In gaps over 2 eV the levels moved by 0.3% of the gap on average, the relaxation energies by 1.5% of their mean and the barriers by 5% of theirs. In narrower gaps those were 1.3%, 7% and 27%, the last mostly in a few cases. Cross-sections typically moved under twofold, but at worst by over 10⁵ (in Ge). By the later, fuller set of those repeats, about one in nine distances between the minima, and one in seven Huang–Rhys factors, moved by 10% or more. Searching 26 crossings in all coordinates changed their barriers by about 20% of their mean, and lowered 5 by over 0.1 eV. In a small cell, VASP's HSE06 repeated 172 sums of the two relaxation energies to 0.3% of their mean in the wider gaps, and to 0.5% in the narrower. In one more it ended in another electronic state, and was 55% higher. A barrier that rests on an extended curve is rough. Searching 47 defects again, with three times the random moves, found a state that was over 0.1 eV lower at 5 of their 154 stable charges (3%), all in oxides.", "definitions": "Q is the mass-weighted distance along the straight line from the higher charge's minimum (x = 0) to the lower's (x = 1). A charge's relaxation energy is its energy at the other's structure above its own minimum. Its phonon energy is from the cell's curvature along Q about that minimum, and its Huang–Rhys factor counts the phonons in its relaxation. A barrier on the curves is the least classical energy at which the two states meet, with the carrier at its band's edge. Tunnelling or a crossing off the line can make a real activation energy far lower, and a repulsive centre's field adds to it. Marcus's is (released − λ)²/4λ, for the mean relaxation energy λ, where the two are within twofold. A capture is inverted if it releases more than the final charge's relaxation energy. Light's energies are vertical ones, between the level and that band's edge. They're given where they lie in the gap and both charges keep the carrier on the defect, and don't show that it glows. A width is at half height, for a Gaussian. It takes one vibration along the line for all those in the cell, and so is narrower than they would give wherever soft and stiff ones both take part. A cross-section is for direct capture by many phonons alone, into one final structure, and is the coefficient over √(3kT/m), with the density-of-states mass. It leaves out capture through excited or hydrogen-like states, other vibrations, Auger capture and light, so a real one can be far larger. The carrier is taken to be in its band, though many oxides trap holes by themselves. A host's atom between the sites, with an empty site beside it, has sometimes just swung aside by about 1 Å, with its bonds whole. A small v is a vacancy.", "band_gap_eV": {"HSE06": 5.59, "DD-r²SCAN": 6.65, "HISS": 6.62, "r²SCAN": 4.91}, "level_above_valence_band_eV": {"HSE06": 5.08, "DD-r²SCAN": 5.68, "HISS": 5.71, "r²SCAN": 4.46}, "distance_between_the_minima_u½Å": {"HSE06": 1.56, "DD-r²SCAN": 1.54, "HISS": 1.48, "r²SCAN": 1.64}, "longest_move_of_an_atom_Å": {"HSE06": 0.22, "DD-r²SCAN": 0.22, "HISS": 0.22, "r²SCAN": 0.22}, "part_of_each_relaxation_energy_from_ions_beyond_the_cell_eV": 0.2, "states": [{"charge": -1, "net_spin_μB": 4, "structure_in_HSE06": "One Cr lies on a 4-fold site of Al, with 4 N at 2.03 to 2.07 Å.", "relaxation_energy_eV": {"HSE06": 0.75, "DD-r²SCAN": 0.79, "HISS": 0.8, "r²SCAN": 0.74}, "phonon_energy_meV": {"HSE06": 45, "DD-r²SCAN": 46, "HISS": 49, "r²SCAN": 42}, "Huang_Rhys_factor": {"HSE06": 14.0, "DD-r²SCAN": 14.0, "HISS": 14.0, "r²SCAN": 15.0}}, {"charge": -2, "net_spin_μB": 5, "structure_in_HSE06": "One Cr lies on a 4-fold site of Al, with 4 N at 2.13 to 2.15 Å.", "relaxation_energy_eV": {"HSE06": 0.7, "DD-r²SCAN": 0.74, "HISS": 0.76, "r²SCAN": 0.68}, "phonon_energy_meV": {"HSE06": 41, "DD-r²SCAN": 43, "HISS": 45, "r²SCAN": 39}, "Huang_Rhys_factor": {"HSE06": 14.0, "DD-r²SCAN": 14.0, "HISS": 14.0, "r²SCAN": 14.0}}], "electron_capture": {"reaction": "Cr_Al(-1) + e⁻ → Cr_Al(-2)", "centre": "repulsive", "energy_released_eV": {"HSE06": 0.52, "DD-r²SCAN": 0.97, "HISS": 0.91, "r²SCAN": 0.44}, "barrier_on_the_curves_eV": {"HSE06": 0.01, "DD-r²SCAN": 0.02, "HISS": 0.01, "r²SCAN": 0.02}, "Marcus's_barrier_eV": {"HSE06": 0.02, "DD-r²SCAN": 0.01, "HISS": 0.01, "r²SCAN": 0.02}, "emitted_light_eV": {"DD-r²SCAN": 0.23, "HISS": 0.15}, "absorbed_light_that_frees_the_carrier_eV": {"HSE06": 1.27, "DD-r²SCAN": 1.76, "HISS": 1.71, "r²SCAN": 1.18}, "direct_multiphonon_cross_section_at_300_K_cm²": {"HSE06": 5.4e-18, "DD-r²SCAN": 5.8e-18, "HISS": 6.5e-18, "r²SCAN": 4.6e-18}, "its_range_among_the_hybrids_in_decades": 0.1, "in_HSE06": {"coupling_eV_per_u½Å": 0.019, "coupling_taken_at": "Cr_Al(-2)", "Sommerfeld_factor_at_300_K": 0.0077, "coefficient_at_300_K_cm³_per_s": 1.1e-10, "cross_section_cm²": {"150 K": 1.4e-18, "450 K": 9.2e-18}, "its_activation_energy_near_300_K_eV": 0.04}}, "hole_capture": {"reaction": "Cr_Al(-2) + h⁺ → Cr_Al(-1)", "centre": "attractive", "energy_released_eV": {"HSE06": 5.08, "DD-r²SCAN": 5.68, "HISS": 5.71, "r²SCAN": 4.46}, "barrier_rests_on_an_extended_curve_in": "HSE06, DD-r²SCAN, HISS and r²SCAN", "barrier_on_the_curves_eV": {"HSE06": "over 2.5", "DD-r²SCAN": "over 2.5", "HISS": "over 2.5", "r²SCAN": "over 2.5"}, "Marcus's_barrier_eV": {"HSE06": "over 2.5", "DD-r²SCAN": "over 2.5", "HISS": "over 2.5", "r²SCAN": "over 2.5"}, "emitted_light_eV": {"HSE06": 4.32, "DD-r²SCAN": 4.89, "HISS": 4.91, "r²SCAN": 3.72}, "its_width_at_0_K_eV": {"HSE06": 0.51, "DD-r²SCAN": 0.52, "HISS": 0.54, "r²SCAN": 0.5}, "absorbed_light_that_frees_the_carrier_eV": {"DD-r²SCAN": 6.42, "HISS": 6.47}, "doubts_on_the_cross_section": "In HSE06 the capture releases over three times its relaxation energy, where one vibration gives far too little, and other routes usually take over. An attractive centre often captures much faster through its hydrogen-like states.", "direct_multiphonon_cross_section_at_300_K_cm²": {"HSE06": "under 1e-24", "DD-r²SCAN": "under 1e-24", "HISS": "under 1e-24", "r²SCAN": "under 1e-24"}, "in_HSE06": {"coupling_eV_per_u½Å": 0.012, "coupling_taken_at": "Cr_Al(-1)", "Sommerfeld_factor_at_300_K": 32.0}}, "agreement_between_methods": {"the_level_lies": {"in the gap's upper half": "HSE06, DD-r²SCAN, HISS and r²SCAN"}, "the_lower_barrier_on_the_curves_is": {"the electron's": "HSE06, DD-r²SCAN, HISS and r²SCAN"}, "the_electron's_capture_is": {"not inverted": "HSE06 and r²SCAN", "inverted": "DD-r²SCAN and HISS"}, "the_hole's_capture_is": {"inverted": "HSE06, DD-r²SCAN, HISS and r²SCAN"}, "range_of_λ_among_the_hybrids_as_percent_of_its_mean": 7}, "atoms_in_HSE06": {"orbital_that_takes_the_carrier": "By Löwdin's projections at x = 0.5 and one k-point, which can make like atoms differ, it has 73% on Cr1 (mostly d) and 5% on N1 (mostly p), and 1% on the half of the atoms that is furthest from the defect.", "bonds_and_near_distances_that_change_most_Å_from_-1_to_-2": ["N1–Cr1 2.026 → 2.127", "N3–Cr1 2.070 → 2.149", "N2–Cr1 2.070 → 2.148", "N4–Cr1 2.073 → 2.149", "Al2–N6 1.914 → 1.955", "N1–Al1 1.856 → 1.819"], "columns": "atom | place at x = 0, in Å from the defect's middle | move to x = 1, in Å | moments at x = 0 and 1, in μB | Bader charges likewise", "nearest_atoms": ["Cr1 | 0.00 0.00 0.00 | 0.00 0.00 0.12 | 3.40 3.99 | 1.31 0.87", "N1 | 0.00 0.00 2.03 | 0.00 0.00 0.23 | 0.05 0.07 | -2.34 -2.44", "N2 | 0.00 1.97 -0.63 | 0.00 0.03 -0.04 | 0.06 0.07 | -2.38 -2.43", "N3 | 1.70 -0.99 -0.63 | 0.02 -0.01 -0.04 | 0.06 0.07 | -2.38 -2.43", "N4 | -1.71 -0.99 -0.63 | -0.02 -0.01 -0.04 | 0.06 0.07 | -2.38 -2.43", "N5 | 0.00 0.00 -3.03 | 0.00 0.00 -0.07 | 0.00 0.02 | -2.48 -2.49", "Al1 | -1.55 -0.90 2.50 | -0.01 0.00 0.03 | 0.02 0.05 | 2.48 2.48", "Al2 | 0.00 -0.01 4.96 | 0.00 0.00 -0.06 | 0.00 0.00 | 2.48 2.49", "N6 | 0.00 -0.01 6.88 | 0.00 0.00 -0.02 | 0.00 0.00 | -2.48 -2.48"]}, "curves_in_HSE06": {"columns": "x | Q in u½Å | the cell's energy in eV above its own minimum, of Cr_Al(-1) | of Cr_Al(-2). Brackets mark a point that the curve leaves out, as one charge's electrons are changing their state there or before it, and a dash one that wasn't obtained.", "points": ["-2.06 | -3.21 | 2.602 | –", "-1.52 | -2.37 | 1.404 | (3.047)", "-1.00 | -1.57 | 0.606 | 2.041", "-0.49 | -0.77 | 0.145 | 1.137", "0.00 | 0.00 | 0.000 | 0.505", "0.25 | 0.39 | 0.036 | 0.282", "0.50 | 0.78 | 0.142 | 0.125", "0.75 | 1.17 | 0.316 | 0.031", "1.00 | 1.56 | 0.554 | 0.000", "1.53 | 2.39 | 1.267 | 0.136", "2.12 | 3.31 | (2.334) | 0.594", "2.73 | 4.27 | – | 1.403", "3.36 | 5.24 | – | 2.632"]}, "host_crystal": {"primitive_cell_Å": ["3.1071 0.0000 0.0000", "-1.5536 2.6908 0.0000", "0.0000 0.0000 4.9789"], "supercell_matrix": [[-4, 0, 0], [1, -2, 2], [2, 5, 0]], "nearest_image_Å": 12.4, "means_over_directions_in_r²SCAN": {"optical_permittivity": 4.24, "static_permittivity": 8.23, "mean_longitudinal_optical_phonon_meV": 113}, "masses_of_one_band_and_valley_in_HSE06": {"electron": {"density_of_states": 0.3, "harmonic_mean": 0.3}, "hole": {"density_of_states": 1.6, "harmonic_mean": 0.64}}}, "run_times": ["HSE06 relaxation and search for lower electronic states in our DFT code, 3 runs (160 atoms): 20 to 33 s each on one H100.", "HSE06 in our DFT code: both charges' relaxations, the points of both curves, and the searches for lower electronic states (160 atoms): 167 s on one H100.", "HSE06 relaxation of the perfect supercell, and band edges in the primitive cell, in our DFT code (160 atoms): 16 s on one H200.", "HSE06 electron–phonon couplings with the band edges in our DFT code (160 atoms): 106 s on one H100.", "DD-r²SCAN in our DFT code: both charges' relaxations, the points of both curves, and the searches for lower electronic states (160 atoms): 238 s on one H100.", "DD-r²SCAN relaxation of the perfect supercell, and band edges in the primitive cell, in our DFT code (160 atoms): 17 s on one H200.", "HISS in our DFT code: both charges' relaxations, the points of both curves, and the searches for lower electronic states (160 atoms): 234 s on one H100.", "HISS relaxation of the perfect supercell, and band edges in the primitive cell, in our DFT code (160 atoms): 34 s on one H200.", "r²SCAN in our DFT code: both charges' relaxations, the points of both curves, and the searches for lower electronic states (160 atoms): 798 s on 32 vCPUs (AMD EPYC 9755).", "r²SCAN relaxation of the perfect supercell, and band edges in the primitive cell, in our DFT code (160 atoms): 12 s on one H200."]}